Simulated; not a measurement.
{"formula": "Hg3GeS2F6", "space_group": "P-3m1", "property": "orbital make-up of the electronic states", "method": {"name": "r²SCAN+rVV10, with Löwdin's projections of the states", "program": "our DFT code", "known_error": "In our tests on 61 crystals, our DFT code and VASP agreed within 0.05 eV on a centre and 1 point on a share nine times in ten, but another choice of orbitals often changes a share by 10 to 60% of itself, and typically moves a centre by 0.1 eV, or by 0.3 for an early metal's d and 0.7 for a metal's p."}, "notes": ["Our DFT code projects the states on free atoms' orbitals, made orthogonal by Löwdin's method, and our own script averages over energy, so counts and shares are approximate.", "A shell's centre is the mean energy of the middle 80% of its filled states, over all its element's atoms, and its marks are the means around their 10% and 90% points. Its count includes its share of the bonds, so a formally empty shell has one too.", "What a shell has below the lowest energy that is counted, as in the 2s bands of N, O and F, is left out, so its count can be short.", "Energies are from the valence-band top, and states are counted down to −12 eV, or −17 for Hg 5d and Ge 4s. A shell may have gaps between its marks, so its centre is a mean and needn't be a level. Weight in a distant band can pull a mark far out, and the centre too.", "The shares of the highest filled and the lowest empty state are means over any states that are degenerate with them. Those within 0.3 eV can differ, since a flatter band nearby can outweigh that state.", "These states are calculated without spin–orbit coupling, which would split Hg 5d.", "The remaining notes are on the crystal's structure and ground state.", "The gap of a halide in r²SCAN+rVV10 is typically 25 to 35% too narrow, by our tests."], "caution": "Some of these results are doubtful; see the notes after them.", "values": {"filled_shells": {"Hg 5d": {"electrons_per_atom": 9.9, "centre_eV": -4.78, "lower_mark_eV": -5.9, "upper_mark_eV": -3.5}, "Ge 4s": {"electrons_per_atom": 0.5, "centre_eV": -6.8, "lower_mark_eV": -7.0, "upper_mark_eV": -5.2}, "Ge 4p": {"electrons_per_atom": 0.7, "centre_eV": -3.7, "lower_mark_eV": -4.7, "upper_mark_eV": -2.0}, "S 3p": {"electrons_per_atom": 4.6, "centre_eV": -1.64, "lower_mark_eV": -5.9, "upper_mark_eV": -0.2}, "F 2p": {"electrons_per_atom": 5.7, "centre_eV": -1.83, "lower_mark_eV": -4.4, "upper_mark_eV": -0.5}}, "shares_within_0.3_eV_of_the_valence_band_top_percent": {"F 2p": 43, "S 3p": 42, "Hg 5d": 7, "the rest": 8}, "shares_within_0.3_eV_of_the_conduction_band_bottom_percent": {"S 3p": 32, "Hg 5d": 8, "Ge 4s": 1, "F 2p": 1, "the rest": 56}, "shares_of_the_highest_filled_state_percent": {"S 3p": 80, "Hg 5d": 9, "F 2p": 5, "the rest": 6}, "shares_of_the_lowest_empty_state_percent": {"S 3p": 34, "Hg 5d": 10, "Ge 4s": 2, "the rest": 55}}, "structure": {"cell": {"a": 7.416, "c": 4.49}, "sites": [["Hg", "3e", 0.5, 0, 0], ["Ge", "1b", 0, 0, 0.5], ["S", "2d", "1/3", "2/3", 0.2223], ["F", "6i", 0.1158, 0.8842, 0.2736]], "relaxed_in": "r²SCAN+rVV10", "starting_structure": "a calculated one, made by putting other elements into a structure from the Materials Project or the Crystallography Open Database and relaxing it with the learned potential PET-OMat"}, "ground_state": {"method": "r²SCAN+rVV10", "program": "our DFT code", "energy_above_hull_meV_per_atom": 55, "magnetic_order": "none"}, "notes_on_the_results": {"notes": ["The rest of the states lies in shells that aren't named, such as most elements' outer s, or in no orbital, as between the atoms. At the conduction-band bottom it is so large that the named shells are a poor description. Most metals' empty p shells aren't projected on, so their neighbours' counts and shares take in part of that weight.", "The remaining notes are on the crystal's structure and ground state.", "The crystal lies 55 meV per atom above another structure of this formula, one from Alexandria in space group C2/m."]}, "run_times": {"this_property": ["Our DFT code, r²SCAN+rVV10 single point with density of states (12 atoms, 96 k-points, 1,053-point k-mesh for the density of states): 19 s on 16 vCPUs (Intel Xeon)."]}}